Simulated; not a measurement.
{"formula": "Pt3Zn2Al", "space_group": "P-3m1", "property": "electric field gradients and quadrupole couplings", "method": {"name": "r²SCAN", "program": "dft", "known_error": "These runs use's own PAW data, which differ from the ground state's."}, "notes": ["The gradients are for atoms at rest. Vzz is the tensor's principal value of largest size. A coupling is the size of eQVzz/h, for the isotope's tabulated quadrupole moment Q (Stone, IAEA, INDC(NDS)-0833, 2021). A site's number counts its element's sites in the structure's order.", "Spin–orbit coupling is left out, which can move the gradients at and beside Pt. In our tests it moved some heavy elements' by next to nothing, and Bi's in Bi₂Se₃ by over half."], "caution": "Some of these results are doubtful; see the notes after them.", "structure": {"cell": {"a": 4.313, "c": 5.3}, "sites": [["Pt", "1a", 0, 0, 0], ["Pt", "2d", "1/3", "2/3", 0.3456], ["Zn", "2d", "1/3", "2/3", 0.8435], ["Al", "1b", 0, 0, 0.5]], "relaxed_in": "r²SCAN", "starting_structure": "a calculated one from the Alexandria database"}, "values": {"sites": {"Pt1": {"Vzz_1e21_V_per_m2": 3.25, "asymmetry": 0.0, "Vzz_axis": "along c (towards a neighbouring Al)"}, "Pt2": {"Vzz_1e21_V_per_m2": -1.36, "asymmetry": 0.0, "Vzz_axis": "along c (towards a neighbouring Zn)"}, "Zn": {"Vzz_1e21_V_per_m2": -0.33, "asymmetry": 0.0, "isotope": "67Zn", "quadrupole_coupling_size_MHz": 0.967, "highest_NQR_line_MHz": 0.29}, "Al": {"Vzz_1e21_V_per_m2": 0.51, "asymmetry": 0.0, "isotope": "27Al", "quadrupole_coupling_size_MHz": 1.82, "highest_NQR_line_MHz": 0.546}}}, "ground_state": {"method": "r²SCAN", "program": "dft", "energy_above_hull_meV_per_atom": 65, "magnetic_order": "none"}, "notes_on_the_results": {"notes": ["At Pt2, a coarser mesh of k-points changes the gradient by 8%.", "By Löwdin's projections in the DFT code, Pt1's d orbitals hold 9.29 electrons, and dxy + dx²−y² − (dxz + dyz)/2 − dz² is +0.07, with z along the axis of Vzz; Pt2's d orbitals hold 9.23 electrons, and dxy + dx²−y² − (dxz + dyz)/2 − dz² is −0.05, with z along the axis of Vzz. These counts move charge from anions to cations, so they compare only between sites with like neighbours, and to about 0.03 electron. A positive imbalance makes Vzz more positive, but uneven p orbitals, which aren't counted, often outweigh it.", "The gradient at Pt1 and Pt2 is what is left of large parts that cancel.", "At Zn and Al, a coarser mesh of k-points may change the gradient by up to a quarter, or by 0.04 × 10²¹ V/m² where it is small.", "We haven't compared a gradient at Pt1 and Pt2 with measurement, so the known error doesn't cover it.", "The remaining notes are on the crystal's structure and ground state.", "Another structure of this formula, one from Alexandria in space group Cmmm, lies 61 meV per atom below the crystal."]}, "run_times": {"this_property": ["r²SCAN single point with electric field gradients (6 atoms, 5,808 k-points): 3.0 min on 4 vCPUs (Intel Xeon).", "r²SCAN single point with electric field gradients on a coarser k-mesh as a check (6 atoms, 2,304 k-points): 37 s on 4 vCPUs (Intel Xeon).", "r²SCAN single point (6 atoms, 1,152 k-points): 29 s on 4 vCPUs (Intel Xeon).", "Together these used 16 vCPU-minutes."]}}